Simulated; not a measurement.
{"formula": "Cs2Co(SO4)2·6H2O", "space_group": "P2_1/c", "property": "band gap and magnetic moments under pressure", "method": {"name": "r²SCAN+U (U = 2.3 eV on Co), from cells of slightly less and more volume with the shape and atoms relaxed, at 0 K", "program": "dft", "known_error": "In our tests of r²SCAN on nine mostly stiff crystals without moments, the gap's dE/d ln V was on average 1.0 eV from the measured one and its dE/dP 7 meV per GPa, though a soft crystal's error per GPa can be many times that, and those tests say nothing of a magnet's slopes."}, "notes": ["The remaining notes are on the crystal's structure and ground state.", "In our tests on oxides, the gap in r²SCAN with a U missed measured ones by 0.5 eV on average, and was about as often too wide as too narrow.", "r²SCAN+U can choose the wrong magnetic order, or give one to a crystal that really has none."], "caution": "Some of these results are doubtful; see the notes after them.", "values": {"gap_slope_with_pressure_meV_per_GPa": 3.6, "gap_slope_with_log_volume_eV": -0.1, "least_direct_gap_slope_with_log_volume_eV": -0.08, "log_moment_slope_with_log_volume": -0.01, "hydrostatic_bulk_modulus_GPa": 27.1}, "structure": {"cell": {"a": 6.368, "b": 12.837, "c": 9.273, "beta": 107.55}, "sites": [["Cs", "4e", 0.3587, 0.1439, 0.6326], ["Co", "2a", 0, 0, 0], ["H", "4e", 0.0168, 0.6822, 0.6513], ["H", "4e", 0.0705, 0.5961, 0.7769], ["H", "4e", 0.0865, 0.13, 0.2363], ["H", "4e", 0.317, 0.1015, 0.21], ["H", "4e", 0.3079, 0.6411, 0.519], ["H", "4e", 0.3377, 0.5597, 0.4036], ["S", "4e", 0.2577, 0.6451, 0.1027], ["O", "4e", 0.0107, 0.1089, 0.8299], ["O", "4e", 0.0585, 0.6823, 0.1397], ["O", "4e", 0.1592, 0.1138, 0.1599], ["O", "4e", 0.1944, 0.5775, 0.9675], ["O", "4e", 0.2964, 0.566, 0.4968], ["O", "4e", 0.3855, 0.7357, 0.0767], ["O", "4e", 0.3992, 0.584, 0.2325]], "relaxed_in": "r²SCAN+U (U = 2.3 eV on Co)", "starting_structure": "a measured one from the Crystallography Open Database"}, "ground_state": {"method": "r²SCAN+U", "program": "dft", "energy_above_hull_meV_per_atom": 0, "band_gap_eV": 4.03, "magnetic_order": "ferromagnetic", "kind_of_order_is_decided_in_this_method": false}, "notes_on_the_results": {"notes": ["With 2% less and more volume (steps of 0.02 in ln V), and the shape and atoms relaxed, in the same magnetic order, the pressure changes by +0.57 and −0.51 GPa, which is a bulk modulus of 27.1 GPa. Each 1% of volume changes a by 0.33%, b by 0.33% and c by 0.29%, and the angles too.", "The r²SCAN+U gap changes by +1 meV when squeezed and by −3 meV when stretched, so dE/d ln V is −0.10 eV and dE/dP is 3.6 meV per GPa. The two sides differ, so that slope is rough.", "The gap stays direct, so the least direct gap has nearly the same slope.", "The integral of the spin density's size, which is 0.10 μB per atom, changes by +0.02% when squeezed and by −0.03% when stretched, so d ln m/d ln V is −0.01. The net moment doesn't change.", "A slope of under 1 eV in the volume is within the method's error, so even its sign is unsure.", "The remaining notes are on the crystal's structure and ground state.", "The magnetic order is undecided, since the lowest states are too close to rank with confidence."]}, "run_times": {"this_property": ["r²SCAN+U relaxation in a fixed cell, 7 runs (62 atoms, 63 k-points, spin-polarised): from 69 s (2 steps) to 2.9 min (6 steps) on 16 vCPUs (AMD EPYC), summing to 16 min.", "r²SCAN+U single point with band energies, 3 runs (62 atoms, 63 k-points, spin-polarised): from 63 s (bands at 35 k-points) to 81 s (bands at 36 k-points) on 16 vCPUs (AMD EPYC), summing to 3.6 min.", "Together these used 5.1 vCPU-hours."]}}